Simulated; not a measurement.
{"formula": "Rb2AgRuBr6", "space_group": "C2/m", "property": "magnetic ground state among collinear orders", "method": {"name": "r²SCAN+rVV10", "program": "dft", "known_error": "On insulators without a U in our tests, it told rightly whether a magnet has a net moment or is an antiferromagnet in 124 of 135, missed measured ordered moments by 0.4 μB on average, and gave an order to 9 of 22 that really have none. Its competing phases and elements may have used any of our builds. Put on one zero, their energies agreed within 0.13 meV per atom in nine of ten, but about one magnetic run in fifty ended in another state."}, "notes": ["The moments are spins alone, and a site's is that within a sphere whose radius is about 0.4 of its atom's shortest bond. That holds only a third to three quarters of a 4d or 5d ion's spin.", "Without a U, the gap in r²SCAN+rVV10 of a compound with moments on an open d shell can be several times too narrow."], "caution": "Some of these results are doubtful; see the notes after them.", "structure": {"cell": {"a": 12.351, "b": 7.291, "c": 6.865, "beta": 100.67}, "sites": [["Rb", "4i", 0.3311, 0, 0.2548], ["Ag", "2a", 0, 0, 0], ["Ru", "2c", 0, 0, 0.5], ["Br", "4i", 0.1672, 0, 0.7807], ["Br", "8j", 0.0865, 0.2445, 0.3177]], "relaxed_in": "r²SCAN+rVV10", "starting_structure": "a calculated one, made by putting other elements into a structure from the Materials Project or the Crystallography Open Database and relaxing it with the learned potential PET-OMat"}, "values": {"magnetic_order": "antiferromagnetic", "kind_of_order_is_decided_in_this_method": true, "net_moment_μB_per_formula_unit": 0.0, "site_moments_μB": {"Ru": [0.76, -0.76]}, "list_of_orders": [{"order": "the ground state's order (spins opposed in all of the Ru–Ru pairs at 6.86 Å and half at 7.17 Å)", "energy_meV_per_magnetic_atom": -3.9}, {"order": "spins opposed in all of the Ru–Ru pairs at 6.86 Å and none at 7.17 Å", "energy_meV_per_magnetic_atom": -2.3}, {"order": "spins opposed in all of the Ru–Ru pairs at 6.86 Å and all at 7.17 Å", "energy_meV_per_magnetic_atom": -1.9}, {"order": "spins opposed in none of the Ru–Ru pairs at 6.86 Å and half at 7.17 Å", "energy_meV_per_magnetic_atom": -1.6}, {"order": "parallel spins", "energy_meV_per_magnetic_atom": 0}]}, "ground_state": {"method": "r²SCAN+rVV10", "program": "dft", "energy_above_hull_meV_per_atom": 23}, "notes_on_the_results": {"notes": ["By their coarse meshes of k-points, the list's energies can be several meV off.", "The crystal's relaxation began in space group P-3m1 with 10 atoms in the primitive cell, and didn't keep that symmetry.", "Spins are opposed in all of the Ru–Ru pairs at 6.86 Å and in half at 7.17 Å. The spins form alternating (1 1 −1) layers, 4.8 Å apart. With its spins parallel, the net moment is 1.00 μB per formula unit, which counts the spin outside the spheres too.", "This is the lowest state found from 24 collinear starts. The list's distances and energies, per Ru, are from rougher runs with fewer k-points, on one structure close to the final one. With the two compared states relaxed and with the full k-points, this state lies 3.9 meV per Ru below parallel spins. The list leaves out further states.", "Parallel spins gain 147 meV per Ru on leaving the crystal's symmetry, under which the electrons share a degenerate level's orbitals equally. That comes from filling some of those orbitals rather than others, together with the distortion, and mostly from the filling if the atoms hardly move. The comparison of the orders allows for it.", "The ground state leaves out spin–orbit coupling, which is strong on Ru, and can change or remove the moments, and with them the order and any gap."]}}